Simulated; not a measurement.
{"formula": "Ag6SbF12", "space_group": "R-3", "property": "electric field gradients and quadrupole couplings", "method": {"name": "r²SCAN", "program": "dft", "known_error": "In our tests on 74 crystals, none a known magnet or with a U, 83 quadrupole couplings lay typically 10% from the measured ones, but small ones can be far off, and in four salts with nearly degenerate d orbitals Fe's Mössbauer splittings were mostly 1.6 to 3 times too large."}, "notes": ["The gradients are for atoms at rest. Vzz is the tensor's principal value of largest size. A coupling is the size of eQVzz/h, for the isotope's tabulated quadrupole moment Q (Stone, IAEA, INDC(NDS)-0833, 2021). A site's number counts its element's sites in the structure's order.", "Spin–orbit coupling is left out, which can move the gradients at and beside Sb. In our tests it moved some heavy elements' by next to nothing, and Bi's in Bi₂Se₃ by over half.", "The gradients are those of the magnetic state, whose order, uneven filling of the orbitals or slight distortion can give a site a gradient or an asymmetry that the structure's symmetry forbids. Where it makes a site's atoms differ, the largest is given. An NQR line leaves out the hyperfine field of that order, which would split it.", "The remaining notes are on the crystal's structure and ground state.", "Without a U, r²SCAN can turn an insulating oxide or halide with moments into a metal.", "r²SCAN can give a metal moments that are too large, or that the real one lacks, and can choose the wrong order."], "caution": "Some of these results are doubtful; see the notes after them.", "structure": {"cell": {"a": 10.209, "c": 9.985}, "sites": [["Ag", "18f", 0.0311, 0.2402, 0.6384], ["Sb", "3a", 0, 0, 0], ["F", "18f", 0.0158, 0.2316, 0.3947], ["F", "18f", 0.0622, 0.1738, 0.8905]], "relaxed_in": "r²SCAN", "starting_structure": "a calculated one from the Alexandria database"}, "values": {"sites": {"Ag": {"Vzz_1e21_V_per_m2": -5.4, "asymmetry": 0.83}, "Sb": {"Vzz_1e21_V_per_m2": 0.3, "asymmetry": 0.0, "Vzz_axis": "along c", "isotope": "121Sb", "quadrupole_coupling_size_MHz": 3.92, "highest_NQR_line_MHz": 1.18}, "F1": {"Vzz_1e21_V_per_m2": 5.65, "asymmetry": 0.43}, "F2": {"Vzz_1e21_V_per_m2": 15.1, "asymmetry": 0.06}}}, "ground_state": {"method": "r²SCAN", "program": "dft", "energy_above_hull_meV_per_atom": 34, "magnetic_order": "ferromagnetic", "kind_of_order_is_decided_in_this_method": false}, "notes_on_the_results": {"notes": ["By Löwdin's projections, Sb's p orbital along the axis of Vzz holds 0.49 electrons, and the two across it 0.50 each on average. These counts move charge from anions to cations, so they compare only between sites with like neighbours, and to about 0.03 electron. In our tests an imbalance of under 0.2 electron followed the gradient poorly.", "At Ag, F1 and F2, a coarser mesh of k-points may change the gradient by up to a quarter, or by 0.04 × 10²¹ V/m² where it is small.", "Where the asymmetry is near 1, Vzz's sign and axis say little.", "The remaining notes are on the crystal's structure and ground state.", "The magnetic order is undecided, since a rougher run with opposed spins, which are slight within the atomic spheres, ended near or below parallel spins and wasn't followed up.", "The ground state's Fermi level lies about 0.2 eV below a gap of about 0.9 eV, with 1 hole between them for every 19 atoms."]}, "run_times": {"this_property": ["r²SCAN single point with electric field gradients, 2 runs (19 atoms, spin-polarised): 57 s (320 k-points) and 94 s (686 k-points) on 16 vCPUs (AMD EPYC).", "r²SCAN single point (19 atoms, 320 k-points, spin-polarised): 58 s on 16 vCPUs (AMD EPYC).", "Together these used 56 vCPU-minutes."]}}